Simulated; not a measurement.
{"formula": "Mg14ZnMnO16", "space_group": "Pmmm", "property": "orbital make-up of the electronic states", "method": {"name": "r²SCAN+U (U = 1.7 eV on Mn), with Löwdin's projections of the states", "program": "our DFT code", "known_error": "In our tests on eleven compounds of Cr to Ni, VASP's U, which acts on other orbitals than our DFT code's, gave the d states 1 to 9 points more of the valence edge, in one made the lowest empty state another band's, and moved the d states' centre up by up to 0.4 eV and the anion's p down by up to 0.6 in the five where those were compared, while another choice of orbitals often changes a share by 10 to 60% of itself."}, "notes": ["Our DFT code projects the states on free atoms' orbitals, made orthogonal by Löwdin's method, and our own script averages over energy, so counts and shares are approximate.", "A shell's centre is the mean energy of the middle 80% of its filled states, over all its element's atoms, and its marks are the means around their 10% and 90% points. Its count includes its share of the bonds, so a formally empty shell has one too.", "What a shell has below the lowest energy that is counted, as in the 2s bands of N, O and F, is left out, so its count can be short.", "In our tests against measurement (in arXiv:1505.05245 and arXiv:2007.11150), r²SCAN put the d states of Zn and Cd 1.6 to 3.2 eV too high.", "Energies are from the valence-band top, and states are counted down to −12 eV, or −17 for Zn 3d. A shell may have gaps between its marks, so its centre is a mean and needn't be a level. Weight in a distant band can pull a mark far out, and the centre too.", "The U lowers the filled states of the shell that it acts on and raises the empty ones, so these figures depend on its size.", "The shares of the highest filled and the lowest empty state are means over any states that are degenerate with them. Those within 0.3 eV can differ, since a flatter band nearby can outweigh that state.", "The remaining notes are on the crystal's structure and ground state.", "In our tests on oxides of divalent Mn or Ni, the gap in r²SCAN with a U was mostly too narrow, by up to 1.8 eV.", "r²SCAN+U can choose the wrong magnetic order, or give one to a crystal that really has none."], "caution": "Some of these results are doubtful; see the notes after them.", "values": {"filled_shells": {"Zn 3d": {"electrons_per_atom": 9.9, "centre_eV": -5.93, "lower_mark_eV": -6.8, "upper_mark_eV": -3.6}, "Mn 3d": {"electrons_per_atom": 5.2, "centre_eV": -2.62, "lower_mark_eV": -5.6, "upper_mark_eV": -0.2}, "O 2p": {"electrons_per_atom": 5.5, "centre_eV": -3.96, "lower_mark_eV": -6.0, "upper_mark_eV": -2.5}}, "shares_within_0.3_eV_of_the_valence_band_top_percent": {"Mn 3d": 54, "O 2p": 40, "Zn 3d": 1, "the rest": 5}, "shares_within_0.3_eV_of_the_conduction_band_bottom_percent": {"O 2p": 5, "Mn 3d": 1, "the rest": 94}, "shares_of_the_highest_filled_state_percent": {"Mn 3d": 51, "O 2p": 42, "Zn 3d": 2, "the rest": 5}, "shares_of_the_lowest_empty_state_percent": {"O 2p": 2, "Mn 3d": 1, "the rest": 97}}, "structure": {"cell": {"a": 4.229, "b": 8.45, "c": 8.464}, "sites": [["Mg", "1a", 0, 0, 0], ["Mg", "1e", 0, 0.5, 0], ["Mg", "2o", 0.5, 0.2497, 0], ["Mg", "2p", 0.5, 0.2475, 0.5], ["Mg", "2s", 0.5, 0, 0.2498], ["Mg", "2t", 0.5, 0.5, 0.2479], ["Mg", "4u", 0, 0.2487, 0.2488], ["Zn", "1c", 0, 0, 0.5], ["Mn", "1g", 0, 0.5, 0.5], ["O", "1b", 0.5, 0, 0], ["O", "1d", 0.5, 0, 0.5], ["O", "1f", 0.5, 0.5, 0], ["O", "1h", 0.5, 0.5, 0.5], ["O", "2m", 0, 0.2494, 0], ["O", "2n", 0, 0.2448, 0.5], ["O", "2q", 0, 0, 0.245], ["O", "2r", 0, 0.5, 0.2426], ["O", "4v", 0.5, 0.25, 0.2508]], "relaxed_in": "r²SCAN+U (U = 1.7 eV on Mn)", "starting_structure": "a calculated one from the Materials Project"}, "ground_state": {"method": "r²SCAN+U", "program": "our DFT code", "energy_above_hull_meV_per_atom": 13, "magnetic_order": "antiferromagnetic"}, "notes_on_the_results": {"notes": ["The rest of the states lies in shells that aren't named, such as most elements' outer s, or in no orbital, as between the atoms. At the conduction-band bottom it is so large that the named shells are a poor description. Most metals' empty p shells aren't projected on, so their neighbours' counts and shares take in part of that weight."]}, "run_times": {"this_property": ["Our DFT code, r²SCAN+U single point with density of states (64 atoms, 3×3×3 k-mesh, 7×7×7 k-mesh for the density of states, spin-polarised): 4.2 min on 16 vCPUs (AMD EPYC)."]}}